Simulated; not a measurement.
{"formula": "Y3Mg3Cu2Au", "space_group": "P-62m", "property": "plasma frequency and Fermi velocity", "method": {"name": "r²SCAN", "program": "The DFT code and BoltzTraP2 26.3.1", "known_error": "In our tests on 28 metals, its plasma frequencies missed the measured ones by 13% in the median and were mostly too high, most of all in the magnets Fe and FeSn, at 1.7 and 2.6 times the measured."}, "notes": ["BoltzTraP2 interpolated the bands from 108 irreducible k-points. The sums over the Fermi surface are at 300 K, without spin–orbit coupling. The plasma frequency is Drude's, unscreened. All electrons are taken to have one mean free path λ, which isn't calculated. Correlations that make electrons heavier are left out."], "structure": {"cell": {"a": 7.458, "c": 4.083}, "sites": [["Y", "3f", 0.4145, 0, 0], ["Mg", "3g", 0.7524, 0, 0.5], ["Cu", "2d", "1/3", "2/3", 0.5], ["Au", "1a", 0, 0, 0]], "relaxed_in": "r²SCAN", "starting_structure": "a calculated one from the Open Quantum Materials Database"}, "values": {"plasma_frequency_eV": 3.65, "rms_fermi_velocity_1e5_m_per_s": 3.86, "resistivity_times_mean_free_path_1e-16_ohm_m2": 15.7, "lowest_plasma_frequency_eV": 2.98, "highest_plasma_frequency_eV": 4.72, "resistivity_times_mean_free_path_along_best_axis_1e-16_ohm_m2": 9.0, "resistivity_times_mean_free_path_along_worst_axis_1e-16_ohm_m2": 25.1}, "ground_state": {"method": "r²SCAN", "program": "dft", "energy_above_hull_meV_per_atom": 20, "magnetic_order": "none"}, "notes_on_the_results": {"notes": ["The plasma frequency is 2.98 eV in the ab plane and 4.72 along c, with a root mean square of 3.65. On their own k-mesh, these sums have 0.75 states per eV and atom at the Fermi level.", "The resistivity times λ is 25.1 × 10⁻¹⁶ Ω m² in the ab plane and 9.00 along c, with a harmonic mean of 15.7."]}, "run_times": {"this_property": ["r²SCAN single point with band energies, 2 runs (9 atoms, 270 k-points): 25 s (bands at 56 k-points) and 38 s (bands at 108 k-points) on 4 vCPUs (AMD EPYC).", "r²SCAN single point with band energies (9 atoms, 270 k-points, bands at 320 k-points): 27 s on 16 vCPUs (AMD EPYC).", "BoltzTraP2, band interpolation and Boltzmann transport, 2 runs (9 atoms, 6 bands): 4 s (56 irreducible k-points) and 4 s (108 irreducible k-points) on 4 vCPUs (AMD EPYC).", "Together these used 12 vCPU-minutes."]}}